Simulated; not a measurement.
{"material": "amorphous Al₇₆B₂₄ oxide", "family": "silicate glasses and oxynitrides", "design": {"base": "Al", "second": "B", "second_percent": 24, "third": null, "third_percent": 0, "fourth": null, "fourth_percent": 0, "nitrogen": 0}, "nominal_atomic_percent": {"Al": 30.4, "B": 9.6, "O": 60.0}, "method": "The learned potential PET-MAD-S 1.6 cooled 6 melts of about 100 atoms (starting temperature 3500 to 3700 K) at 95 to 100 K/ps, with its pressure corrected to DFT's, to 45% of their starting temperature, and then to 300 K in a few ps. r²SCAN+rVV10 then relaxed each glass's atoms and volume at 0 K. Springs kept the hot anions from pairing. So fast a quench leaves more disorder than a real glass has, and the composition may really crystallise or unmix. VASP then calculated the cells in r²SCAN+rVV10 at one k-point, without spin. A cell counts as relaxed if no force is over 0.15 eV/Å. A learned potential proposes how the ions follow a strain or a field, and directions in which it slides are pinned. That can leave one cell's modulus a fifth too high. The moduli are Voigt's averages, an upper bound. Neighbours are counted within 1.32 times the cation's usual distance to its three nearest anions, and their means are over the cations. The mean bond length averages each kind of bond's median. The formation energy is from the elements' crystals and molecules, whose runs had their own cutoff and k-meshes, with no correction. The electrons' responses are plain r²SCAN's. The spectrum is of independent electrons on a finer mesh, with the empty bands raised by HSE06's shift. Tauc's line is fitted where α is 30,000 to 200,000 per cm, and no gap is given where it ends well below the cells' lowest transitions. The index is at 633 nm, from ε∞ in a finite field, with that spectrum's dispersion.", "check_against_measurements": {"summary": "Against measurements on dense films and bulk glasses of oxides and oxynitrides, this method's mean error, and its root-mean-square error in a change, were: density 1% low and 5% (45 cases); Young's modulus 18% low and 21% (29 cases); index 1% high and 3% (34 cases); dielectric constant κ 3% low and 37% (76 cases); Tauc gap 13% low and 23% (31 cases, and 1 with no value). Over amorphous materials of all sorts, they were 1% high and 2% for 50 bond lengths, and 1% high and 13% for 53 coordination numbers. No formation energy or thermal conductivity was compared.", "properties": {"density": {"bar": "met", "least_change_taken_as_resolved": "12%"}, "Young's modulus": {"bar": "missed, with an error in a change of 21% (23% among films), against a bar of 11% and 64% for predicting no change", "least_change_taken_as_resolved": "26%"}, "refractive index": {"bar": "missed, with an error in a change of 4.1% among films, against a bar of 3.5% and 19% for predicting no change", "least_change_taken_as_resolved": "7%"}, "dielectric constant κ": {"bar": "missed, with an error in a change of 37% (45% among films), against a bar of 15% and 90% for predicting no change", "least_change_taken_as_resolved": "57%"}, "Tauc gap": {"bar": "missed, with an error in a change of 23%, against a bar of 9% and 39% for predicting no change", "least_change_taken_as_resolved": "26%"}, "mean bond length": {"bar": "missed, with an error in a change of 2.7% among films, against a bar of 2% and 22% for predicting no change", "least_change_taken_as_resolved": "4%"}, "mean coordination number": {"bar": "missed, with an error in a change of 13% (15% among films), against a bar of 10% and 69% for predicting no change", "least_change_taken_as_resolved": "17%"}}}, "density_g_per_cm3": {"mean": 2.896, "standard_error": 0.044, "cells": 6}, "youngs_modulus_gpa": {"mean": 134.849, "standard_error": 7.799, "cells": 6}, "refractive_index": {"mean": 1.633, "standard_error": 0.011, "cells": 4}, "static_dielectric_constant": {"mean": 6.91, "standard_error": 0.356, "cells": 4}, "tauc_gap_ev": {"mean": 5.94, "standard_error": 0.027, "cells": 4}, "mean_coordination": {"mean": 4.238, "standard_error": 0.052, "cells": 6}, "mean_bond_length_angstrom": {"mean": 1.735, "standard_error": 0.004, "cells": 6}, "formation_energy_ev_per_atom": {"mean": -3.036, "standard_error": 0.005, "cells": 6}, "reuss_lower_bound_on_youngs_modulus_gpa": 129.332, "neighbours": {"Al": {"O": {"number": 4.56, "median_distance_angstrom": 1.812}}, "B": {"O": {"number": 3.224, "median_distance_angstrom": 1.393}}, "O": {"Al": {"number": 2.306, "median_distance_angstrom": 1.812}, "B": {"number": 0.519, "median_distance_angstrom": 1.393}}}, "spectrum": {"note": "Near and below the gap it includes the defect states that so fast a quench leaves.", "photon_energy_ev": [4.9, 5.4, 5.9, 6.4, 6.9, 7.4, 7.9, 8.4, 8.9], "epsilon_2": [0.0, 0.0, 0.014, 0.053, 0.162, 0.288, 0.528, 0.711, 0.951]}, "notes_on_the_results": {"remarks": ["HSE06's highest filled and lowest empty levels at Γ, which may be a defect's, lie 5.68, 5.88, 5.70, 5.57 eV apart in the cells. It puts the six levels on each side of the gap 1.15 eV further apart, on average, than r²SCAN does.", "Tauc's line is fitted to the cells' mean r²SCAN spectrum of independent electrons, raised by that much, where α is 30,000 to 200,000 cm⁻¹. α first reaches 10,000 cm⁻¹ at 6.45 eV and 100,000 cm⁻¹ at 7.85 eV.", "The cells' own indices are 1.604, 1.646, 1.655, 1.627, and those cells' mean density is 2.891 g/cm³."]}, "run_times": ["melt and quench on the learned potential PET-MAD-S 1.6 (with VASP's single points, to correct its pressure), 4 runs (100 atoms): 2,738 to 7,703 s each on 4 vCPUs (AMD EPYC, Intel Xeon).", "r²SCAN+rVV10 relaxation in VASP, 6 runs (100 atoms): 159 to 470 s each on 16 vCPUs (AMD EPYC, Intel Xeon).", "r²SCAN response to a field in VASP, 4 runs (100 atoms): 382 to 1,039 s each on 16 vCPUs (AMD EPYC, Intel Xeon).", "r²SCAN+rVV10 force constants in VASP, 4 runs (100 atoms): 340 to 530 s each on 16 vCPUs (AMD EPYC, Intel Xeon).", "r²SCAN+rVV10 elastic constants in VASP, 6 runs (100 atoms): 475 to 776 s each on 16 vCPUs (AMD EPYC, Intel Xeon).", "HSE06 levels in VASP, 4 runs (100 atoms): 84 to 142 s each on 16 vCPUs (AMD EPYC, Intel Xeon).", "r²SCAN optical spectrum in VASP, 4 runs (100 atoms): 263 to 545 s each on 16 vCPUs (AMD EPYC, Intel Xeon).", "melt and quench on the learned potential PET-MAD-S 1.6, 2 runs (100 atoms): 7,565 to 7,659 s each on 4 vCPUs (AMD EPYC)."]}